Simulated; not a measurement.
{"material": "amorphous Y₀.₇Si₀.₃O₁.₆₅ on Ga₂AsSb", "family": "amorphous insulators on silicon, germanium and other cubic channels", "design": {"channel": "Ga2AsSb", "host": "Y", "guest": "Si", "share": 0.3, "nitrogen": 0}, "what": "one periodic stack of amorphous Y₀.₇Si₀.₃O₁.₆₅ and Ga₂AsSb(001), with two interfaces", "formula": "Ga48Y38As20O101Sb20Si16", "method": "A stack is periodic, with two abrupt interfaces on Ga₂AsSb(001), and has no native oxide, interlayer, hydrogen or fixed charge. Both of the channel's faces end in Ga. The insulator has just enough extra anions to take the electrons of the faces' cut bonds. The channel is an unstrained, ordered cell of eight atoms, and not a random alloy. The insulator was melted and quenched between the faces by the learned potential PET-MAD, with every mass set to 25 u, under restraints that keep the channel whole, its back bonds free of anions, the anions apart and the film unpolarised. Then r²SCAN relaxed it for up to about eight steps at one k-point, with the channel's inner planes held, and lined up the two sides by the potentials at their atoms. The insulator's edges are medians over 6 cells of the glass alone, which PET-MAD quenched and r²SCAN relaxed. They are from PBE0 with 1/ε∞ of exact exchange, in one snapshot of PET-MAD's zero-point and 300 K vibrations. The channel's edges are HSE06's at r²SCAN's lattice, with the valence edge raised as spin–orbit coupling raises r²SCAN's. The code is our DFT code, but for the channel's lattice and spin–orbit shift and the glass's ε∞, which are VASP's.", "check_against_measurements": {"summary": "This method failed its check, against internal photoemission from one group on 12 channels and photoemission from seven groups on silicon. Between channels, a change in the insulator's conduction edge over the channel's valence edge was 0.68 eV off (root mean square), where 0.5 was allowed and predicting no change gives 0.70. A change of insulator was 0.69 eV off for electrons, against 0.64, and 0.87 for holes, against 0.92. Without silica, both were about twice as far off as predicting no change. Against internal photoemission, the conduction edges of insulators other than silica lay 0.5 eV too low on silicon, on average, and 0.5 eV too high on germanium. Barriers for holes were 0.7 eV too high on average, and Al₂O₃'s and HfO₂'s on silicon 0.9 to 2.3 eV too high. Nine of the alloy channels weren't compared, SiGe among them. The channel's gap, which the barrier for electrons subtracts, is unchecked, as are the density, the permittivity and the bonds.", "properties": {}}, "caveats": ["The potential feels no long-range field, and it sets where the ions near the interface end up, and so the interface's dipole. Melting eight pairs again in r²SCAN moved their mean barriers by up to 0.7 eV, and the standard errors leave that out.", "A stack has a gap if r²SCAN gives it over 0.3 eV at its one k-point. The others are averaged in, and the mean is unsound if they are the majority.", "By our own rule, a cell is partly crystallised if its cations' strongest Bragg peak is over half a perfect crystal's. Glassy ones have 0.15 to 0.4 of it, and some lie between.", "The hybrid's gaps of these glasses can miss those of real films by about 2 eV either way. Silica's is 9.9 eV against a measured 8.9 (Afanas'ev and Stesmans, 2000)."], "this_stack": {"electron_barrier_ev": 2.689, "hole_barrier_ev": 3.457, "r2scan_gap_at_one_k_point_ev": 1.163}, "mean_of_all_stacks": {"electron_barrier_ev": 2.534, "hole_barrier_ev": 3.611, "percent_with_a_gap": 100.0}, "partly_crystallised": false, "strongest_bragg_peak_of_the_cations": 0.157, "mean_atom_of_the_channel_faces": {"bonds_to_insulator_anions": 2.062, "bonds_to_insulator_cations": 0.062, "bonds_along_the_face": 0.0, "share_with_under_four_bonds": 0.0}, "largest_force_left_ev_angstrom": 0.12, "quench_ps": 13.8, "structure_from_learned_potential": {"lattice_angstrom": [[11.814, 0.0, 0.0], [0.0, 11.814, 0.0], [0.0, 0.0, 33.197]], "sites_fractional": [["Ga", 0.0076, 0.9639, 0.4468], ["Ga", 0.2704, 0.2879, 0.4444], ["Ga", 0.0143, 0.486, 0.4579], ["Ga", 0.2802, 0.7757, 0.4419], ["Ga", 0.4916, 0.9812, 0.4334], ["Ga", 0.6923, 0.1945, 0.4496], ["Ga", 0.5063, 0.4615, 0.4561], ["Ga", 0.7668, 0.8029, 0.451], ["As", 0.1229, 0.3813, 0.4028], ["Sb", 0.3642, 0.1297, 0.3993], ["As", 0.13, 0.864, 0.3982], ["Sb", 0.3929, 0.6139, 0.4069], ["As", 0.6219, 0.3568, 0.4048], ["Sb", 0.8781, 0.1197, 0.4084], ["As", 0.6325, 0.8723, 0.3965], ["Sb", 0.8745, 0.6252, 0.4129], ["Ga", 0.0073, 0.2488, 0.3592], ["Ga", 0.2354, 0.9995, 0.3552], ["Ga", 0.0021, 0.739, 0.3583], ["Ga", 0.2437, 0.5047, 0.3586], ["Ga", 0.5065, 0.2478, 0.3559], ["Ga", 0.747, 0.0058, 0.3564], ["Ga", 0.5106, 0.7436, 0.3565], ["Ga", 0.7449, 0.5002, 0.3615], ["As", 0.125, 0.125, 0.3114], ["Sb", 0.375, 0.375, 0.3114], ["As", 0.125, 0.625, 0.3114], ["Sb", 0.375, 0.875, 0.3114], ["As", 0.625, 0.125, 0.3114], ["Sb", 0.875, 0.375, 0.3114], ["As", 0.625, 0.625, 0.3114], ["Sb", 0.875, 0.875, 0.3114], ["Ga", 0.0087, 0.0, 0.2669], ["Ga", 0.2413, 0.25, 0.2669], ["Ga", 0.0087, 0.5, 0.2669], ["Ga", 0.2413, 0.75, 0.2669], ["Ga", 0.5087, 0.0, 0.2669], ["Ga", 0.7413, 0.25, 0.2669], ["Ga", 0.5087, 0.5, 0.2669], ["Ga", 0.7413, 0.75, 0.2669], ["As", 0.125, 0.375, 0.2224], ["Sb", 0.375, 0.125, 0.2224], ["As", 0.125, 0.875, 0.2224], ["Sb", 0.375, 0.625, 0.2224], ["As", 0.625, 0.375, 0.2224], ["Sb", 0.875, 0.125, 0.2224], ["As", 0.625, 0.875, 0.2224], ["Sb", 0.875, 0.625, 0.2224], ["Ga", 0.0087, 0.25, 0.1779], ["Ga", 0.2413, 0.0, 0.1779], ["Ga", 0.0087, 0.75, 0.1779], ["Ga", 0.2413, 0.5, 0.1779], ["Ga", 0.5087, 0.25, 0.1779], ["Ga", 0.7413, 0.0, 0.1779], ["Ga", 0.5087, 0.75, 0.1779], ["Ga", 0.7413, 0.5, 0.1779], ["As", 0.125, 0.125, 0.1334], ["Sb", 0.375, 0.375, 0.1334], ["As", 0.125, 0.625, 0.1334], ["Sb", 0.375, 0.875, 0.1334], ["As", 0.625, 0.125, 0.1334], ["Sb", 0.875, 0.375, 0.1334], ["As", 0.625, 0.625, 0.1334], ["Sb", 0.875, 0.875, 0.1334], ["Ga", 0.0151, 0.9967, 0.089], ["Ga", 0.2363, 0.2565, 0.0859], ["Ga", 0.0085, 0.5053, 0.0862], ["Ga", 0.2559, 0.7356, 0.0888], ["Ga", 0.5037, 0.0072, 0.0903], ["Ga", 0.7424, 0.2475, 0.0921], ["Ga", 0.5056, 0.507, 0.0881], ["Ga", 0.7442, 0.7484, 0.0889], ["As", 0.1242, 0.3856, 0.0357], ["Sb", 0.3753, 0.1326, 0.0429], ["As", 0.1422, 0.8676, 0.0471], ["Sb", 0.3722, 0.611, 0.0368], ["As", 0.6296, 0.3735, 0.0495], ["Sb", 0.8867, 0.1393, 0.0483], ["As", 0.628, 0.8846, 0.0501], ["Sb", 0.8789, 0.6314, 0.0397], ["Ga", 0.9615, 0.2995, 0.9969], ["Ga", 0.2643, 0.9814, 0.0015], ["Ga", 0.0594, 0.7229, 0.0018], ["Ga", 0.2128, 0.4876, 0.9726], ["Ga", 0.5381, 0.236, 0.004], ["Ga", 0.7384, 0.0209, 0.0105], ["Ga", 0.4924, 0.7809, 0.0093], ["Ga", 0.7496, 0.4792, 0.0028], ["Y", 0.3875, 0.1646, 0.575], ["O", 0.784, 0.3914, 0.5722], ["Y", 0.988, 0.8362, 0.6528], ["O", 0.0241, 0.7305, 0.7658], ["O", 0.001, 0.1915, 0.9593], ["Si", 0.7177, 0.7276, 0.8306], ["O", 0.1651, 0.5188, 0.861], ["O", 0.1388, 0.5498, 0.4855], ["Si", 0.3073, 0.7873, 0.824], ["Y", 0.002, 0.7537, 0.8287], ["O", 0.8958, 0.881, 0.4737], ["Y", 0.9897, 0.0024, 0.9488], ["O", 0.1515, 0.2826, 0.7214], ["Si", 0.1031, 0.4126, 0.8807], ["Y", 0.4622, 0.6097, 0.6638], ["O", 0.6094, 0.6686, 0.7106], ["O", 0.0206, 0.8165, 0.9579], ["O", 0.0944, 0.2115, 0.6342], ["Si", 0.143, 0.3308, 0.6152], ["O", 0.0645, 0.0665, 0.8891], ["O", 0.6801, 0.8039, 0.498], ["O", 0.8099, 0.9597, 0.9667], ["O", 0.436, 0.3386, 0.5582], ["O", 0.2882, 0.8156, 0.5736], ["O", 0.0123, 0.153, 0.5259], ["Y", 0.5945, 0.9859, 0.5238], ["Y", 0.2227, 0.6619, 0.9023], ["O", 0.9406, 0.2206, 0.8194], ["O", 0.1474, 0.6302, 0.9692], ["Y", 0.627, 0.869, 0.6977], ["O", 0.543, 0.7798, 0.9542], ["O", 0.4919, 0.4393, 0.6826], ["O", 0.1834, 0.8008, 0.8482], ["O", 0.3347, 0.5149, 0.9371], ["Y", 0.7217, 0.08, 0.6065], ["O", 0.5043, 0.9579, 0.9119], ["O", 0.8285, 0.7072, 0.9371], ["O", 0.2083, 0.2372, 0.493], ["Si", 0.8826, 0.2963, 0.854], ["O", 0.7265, 0.9717, 0.7395], ["Si", 0.5647, 0.8107, 0.614], ["O", 0.1539, 0.2933, 0.8631], ["O", 0.834, 0.7777, 0.6987], ["O", 0.8273, 0.791, 0.8113], ["O", 0.1998, 0.0754, 0.551], ["O", 0.1293, 0.9774, 0.6382], ["O", 0.9381, 0.3152, 0.7008], ["Y", 0.1775, 0.6813, 0.7334], ["Y", 0.683, 0.1876, 0.9232], ["Y", 0.6057, 0.302, 0.6978], ["O", 0.3535, 0.6693, 0.8427], ["Y", 0.1483, 0.5742, 0.645], ["O", 0.585, 0.6732, 0.614], ["Y", 0.5724, 0.0017, 0.8498], ["O", 0.1324, 0.0181, 0.4805], ["Y", 0.7849, 0.59, 0.6968], ["O", 0.417, 0.0362, 0.5317], ["Y", 0.6023, 0.6682, 0.5392], ["Y", 0.1629, 0.2736, 0.7931], ["Y", 0.899, 0.8772, 0.7503], ["O", 0.8471, 0.2111, 0.8895], ["Y", 0.8786, 0.0398, 0.8531], ["O", 0.5398, 0.8404, 0.5672], ["O", 0.9458, 0.4223, 0.5003], ["O", 0.7625, 0.3483, 0.8308], ["O", 0.8788, 0.1794, 0.5944], ["Y", 0.5169, 0.4599, 0.9297], ["O", 0.4091, 0.6194, 0.5464], ["O", 0.8587, 0.3985, 0.9729], ["O", 0.775, 0.6817, 0.5615], ["O", 0.6888, 0.195, 0.7502], ["O", 0.3155, 0.6465, 0.6203], ["Y", 0.3025, 0.4319, 0.532], ["O", 0.8181, 0.5098, 0.6435], ["O", 0.0035, 0.6952, 0.5316], ["Y", 0.1499, 0.1992, 0.9247], ["O", 0.6603, 0.8994, 0.6325], ["Si", 0.6372, 0.3407, 0.8564], ["O", 0.3931, 0.8992, 0.9835], ["O", 0.203, 0.7597, 0.494], ["O", 0.6846, 0.3817, 0.9009], ["O", 0.7336, 0.4287, 0.7278], ["O", 0.3718, 0.9102, 0.8297], ["O", 0.5199, 0.2951, 0.953], ["O", 0.279, 0.7899, 0.7756], ["Y", 0.3211, 0.3902, 0.7056], ["O", 0.7082, 0.2314, 0.6524], ["O", 0.6652, 0.5328, 0.9593], ["O", 0.5049, 0.0135, 0.7029], ["O", 0.3799, 0.0632, 0.6341], ["O", 0.5084, 0.8159, 0.7515], ["O", 0.4221, 0.2191, 0.694], ["O", 0.2986, 0.576, 0.6978], ["Y", 0.1184, 0.0975, 0.6895], ["Y", 0.8965, 0.5642, 0.5833], ["Y", 0.6157, 0.3386, 0.5455], ["O", 0.2286, 0.1013, 0.7935], ["Y", 0.2828, 0.8755, 0.639], ["O", 0.5415, 0.0458, 0.7846], ["O", 0.0356, 0.42, 0.6099], ["O", 0.2916, 0.0284, 0.7045], ["Y", 0.8803, 0.2817, 0.5298], ["O", 0.9992, 0.667, 0.6259], ["O", 0.1827, 0.0433, 0.9607], ["Y", 0.7028, 0.8587, 0.9225], ["O", 0.5961, 0.2109, 0.8626], ["O", 0.0779, 0.506, 0.706], ["Y", 0.2829, 0.9261, 0.5181], ["O", 0.4607, 0.5899, 0.7651], ["O", 0.9578, 0.4056, 0.8728], ["O", 0.5966, 0.071, 0.4634], ["O", 0.3335, 0.7986, 0.9166], ["O", 0.2989, 0.3891, 0.7774], ["Si", 0.6722, 0.0683, 0.7688], ["O", 0.6465, 0.1305, 0.9867], ["O", 0.9975, 0.9749, 0.7084], ["O", 0.7547, 0.9904, 0.5511], ["O", 0.9092, 0.8796, 0.896], ["O", 0.0134, 0.3834, 0.7692], ["O", 0.37, 0.3874, 0.4713], ["Y", 0.8089, 0.5288, 0.9126], ["O", 0.0159, 0.6775, 0.8938], ["Si", 0.0472, 0.3786, 0.7211], ["O", 0.7569, 0.6254, 0.8607], ["O", 0.5313, 0.427, 0.8499], ["O", 0.386, 0.8855, 0.4627], ["O", 0.5839, 0.1545, 0.5723], ["Si", 0.5524, 0.6859, 0.7565], ["O", 0.7402, 0.0525, 0.8113], ["Y", 0.8333, 0.3143, 0.7611], ["O", 0.4663, 0.8178, 0.6508], ["Si", 0.1384, 0.1304, 0.5102], ["Y", 0.8577, 0.8372, 0.541], ["Si", 0.4049, 0.087, 0.6816], ["O", 0.7184, 0.2512, 0.5002], ["O", 0.1971, 0.6103, 0.5562], ["O", 0.6462, 0.8218, 0.8568], ["Si", 0.1248, 0.6586, 0.515], ["O", 0.9369, 0.9164, 0.5962], ["O", 0.5788, 0.495, 0.5042], ["Y", 0.1656, 0.9924, 0.8388], ["Y", 0.0321, 0.0731, 0.5896], ["Si", 0.944, 0.7647, 0.921], ["O", 0.2127, 0.3112, 0.574], ["Y", 0.86, 0.3281, 0.6358], ["Y", 0.3885, 0.9611, 0.761], ["O", 0.6476, 0.6776, 0.7919], ["O", 0.1233, 0.3985, 0.9301], ["O", 0.0039, 0.9409, 0.8149], ["O", 0.7167, 0.0246, 0.8931], ["Y", 0.3917, 0.5044, 0.8143], ["Si", 0.4369, 0.8622, 0.9366], ["O", 0.1629, 0.7656, 0.6766], ["O", 0.2265, 0.3945, 0.6472], ["Si", 0.3123, 0.6788, 0.5727]]}, "structure_after_r2scan": {"lattice_angstrom": [[11.814, 0.0, 0.0], [0.0, 11.814, 0.0], [0.0, 0.0, 33.197]], "sites_fractional": [["Ga", 0.9985, 0.9638, 0.4445], ["Ga", 0.2634, 0.287, 0.4419], ["Ga", 0.0086, 0.4829, 0.454], ["Ga", 0.2708, 0.7756, 0.4401], ["Ga", 0.4835, 0.9792, 0.4317], ["Ga", 0.6844, 0.1939, 0.4477], ["Ga", 0.4956, 0.4633, 0.4538], ["Ga", 0.7566, 0.8042, 0.4487], ["As", 0.1199, 0.3814, 0.4], ["Sb", 0.36, 0.1298, 0.3983], ["As", 0.1234, 0.8638, 0.3966], ["Sb", 0.3876, 0.6162, 0.4058], ["As", 0.6159, 0.3564, 0.4039], ["Sb", 0.8736, 0.1226, 0.408], ["As", 0.6268, 0.8736, 0.3944], ["Sb", 0.8691, 0.6259, 0.4122], ["Ga", 0.0051, 0.2469, 0.3582], ["Ga", 0.2328, 0.9981, 0.3547], ["Ga", 0.9981, 0.7362, 0.3576], ["Ga", 0.2429, 0.5042, 0.3576], ["Ga", 0.5044, 0.246, 0.3552], ["Ga", 0.7467, 0.0067, 0.356], ["Ga", 0.5081, 0.742, 0.3556], ["Ga", 0.7424, 0.4987, 0.3614], ["As", 0.125, 0.125, 0.3114], ["Sb", 0.375, 0.375, 0.3114], ["As", 0.125, 0.625, 0.3114], ["Sb", 0.375, 0.875, 0.3114], ["As", 0.625, 0.125, 0.3114], ["Sb", 0.875, 0.375, 0.3114], ["As", 0.625, 0.625, 0.3114], ["Sb", 0.875, 0.875, 0.3114], ["Ga", 0.0087, 0.0, 0.2669], ["Ga", 0.2413, 0.25, 0.2669], ["Ga", 0.0087, 0.5, 0.2669], ["Ga", 0.2413, 0.75, 0.2669], ["Ga", 0.5087, 0.0, 0.2669], ["Ga", 0.7413, 0.25, 0.2669], ["Ga", 0.5087, 0.5, 0.2669], ["Ga", 0.7413, 0.75, 0.2669], ["As", 0.125, 0.375, 0.2224], ["Sb", 0.375, 0.125, 0.2224], ["As", 0.125, 0.875, 0.2224], ["Sb", 0.375, 0.625, 0.2224], ["As", 0.625, 0.375, 0.2224], ["Sb", 0.875, 0.125, 0.2224], ["As", 0.625, 0.875, 0.2224], ["Sb", 0.875, 0.625, 0.2224], ["Ga", 0.0087, 0.25, 0.1779], ["Ga", 0.2413, 0.0, 0.1779], ["Ga", 0.0087, 0.75, 0.1779], ["Ga", 0.2413, 0.5, 0.1779], ["Ga", 0.5087, 0.25, 0.1779], ["Ga", 0.7413, 0.0, 0.1779], ["Ga", 0.5087, 0.75, 0.1779], ["Ga", 0.7413, 0.5, 0.1779], ["As", 0.125, 0.125, 0.1334], ["Sb", 0.375, 0.375, 0.1334], ["As", 0.125, 0.625, 0.1334], ["Sb", 0.375, 0.875, 0.1334], ["As", 0.625, 0.125, 0.1334], ["Sb", 0.875, 0.375, 0.1334], ["As", 0.625, 0.625, 0.1334], ["Sb", 0.875, 0.875, 0.1334], ["Ga", 0.0148, 0.9968, 0.0885], ["Ga", 0.2359, 0.2556, 0.085], ["Ga", 0.0079, 0.5046, 0.0852], ["Ga", 0.2531, 0.7374, 0.0877], ["Ga", 0.5037, 0.0063, 0.0899], ["Ga", 0.7424, 0.2476, 0.0919], ["Ga", 0.5048, 0.5072, 0.0879], ["Ga", 0.7439, 0.7482, 0.0879], ["As", 0.117, 0.3806, 0.0323], ["Sb", 0.373, 0.1286, 0.0415], ["As", 0.1367, 0.8656, 0.044], ["Sb", 0.3711, 0.6097, 0.0353], ["As", 0.6271, 0.3713, 0.0488], ["Sb", 0.8837, 0.1361, 0.0469], ["As", 0.6252, 0.8835, 0.0477], ["Sb", 0.8767, 0.6283, 0.0378], ["Ga", 0.9512, 0.2919, 0.9935], ["Ga", 0.2579, 0.9816, 0.9987], ["Ga", 0.052, 0.7209, 0.998], ["Ga", 0.2037, 0.485, 0.9698], ["Ga", 0.5367, 0.232, 0.0034], ["Ga", 0.7364, 0.0193, 0.0079], ["Ga", 0.4868, 0.7816, 0.0068], ["Ga", 0.7484, 0.4741, 0.0012], ["Y", 0.3734, 0.1659, 0.571], ["O", 0.7709, 0.3938, 0.5689], ["Y", 0.9735, 0.8384, 0.65], ["O", 0.0077, 0.7342, 0.7628], ["O", 0.9894, 0.1862, 0.9548], ["Si", 0.6968, 0.7328, 0.8275], ["O", 0.1579, 0.5162, 0.8575], ["O", 0.1294, 0.5451, 0.4844], ["Si", 0.284, 0.7915, 0.8198], ["Y", 0.9752, 0.7551, 0.8258], ["O", 0.8853, 0.8817, 0.4708], ["Y", 0.9842, 0.9981, 0.9463], ["O", 0.1322, 0.2864, 0.717], ["Si", 0.0945, 0.4107, 0.8771], ["Y", 0.4447, 0.615, 0.6643], ["O", 0.5987, 0.6768, 0.7096], ["O", 0.013, 0.8112, 0.9528], ["O", 0.0816, 0.2122, 0.6309], ["Si", 0.1255, 0.3325, 0.6114], ["O", 0.0514, 0.0643, 0.8852], ["O", 0.6676, 0.8059, 0.495], ["O", 0.8071, 0.955, 0.9643], ["O", 0.4207, 0.3385, 0.5535], ["O", 0.2747, 0.8177, 0.5716], ["O", 0.0002, 0.1522, 0.5231], ["Y", 0.5834, 0.989, 0.5218], ["Y", 0.2078, 0.6594, 0.8988], ["O", 0.9305, 0.2227, 0.8152], ["O", 0.1365, 0.6264, 0.9649], ["Y", 0.613, 0.876, 0.6953], ["O", 0.5337, 0.7759, 0.9508], ["O", 0.4736, 0.4419, 0.6791], ["O", 0.1597, 0.8006, 0.8438], ["O", 0.3235, 0.5131, 0.9335], ["Y", 0.7059, 0.0821, 0.6043], ["O", 0.4922, 0.9546, 0.909], ["O", 0.8131, 0.71, 0.9342], ["O", 0.1972, 0.2363, 0.4897], ["Si", 0.8743, 0.3013, 0.8494], ["O", 0.7118, 0.9765, 0.7379], ["Si", 0.5496, 0.8127, 0.612], ["O", 0.1415, 0.2904, 0.8589], ["O", 0.8207, 0.7824, 0.6948], ["O", 0.8029, 0.785, 0.8024], ["O", 0.1886, 0.0757, 0.5483], ["O", 0.1154, 0.98, 0.6353], ["O", 0.9183, 0.3175, 0.6971], ["Y", 0.1604, 0.6834, 0.7309], ["Y", 0.6795, 0.2035, 0.9224], ["Y", 0.5862, 0.3044, 0.6953], ["O", 0.335, 0.6733, 0.8359], ["Y", 0.1342, 0.5773, 0.6418], ["O", 0.5686, 0.6754, 0.6125], ["Y", 0.5647, 0.0143, 0.8498], ["O", 0.1229, 0.0176, 0.4779], ["Y", 0.7706, 0.5953, 0.6938], ["O", 0.4049, 0.04, 0.5267], ["Y", 0.5888, 0.6707, 0.5367], ["Y", 0.1456, 0.2782, 0.789], ["Y", 0.8844, 0.882, 0.7471], ["O", 0.8372, 0.221, 0.8859], ["Y", 0.8651, 0.0463, 0.8519], ["O", 0.5262, 0.8429, 0.565], ["O", 0.9359, 0.4072, 0.4922], ["O", 0.754, 0.3522, 0.8273], ["O", 0.8637, 0.1799, 0.5926], ["Y", 0.5071, 0.4668, 0.9354], ["O", 0.3948, 0.6246, 0.5424], ["O", 0.8422, 0.3833, 0.9686], ["O", 0.7607, 0.6837, 0.5586], ["O", 0.6717, 0.1985, 0.7477], ["O", 0.3046, 0.6464, 0.6177], ["Y", 0.2848, 0.4322, 0.5285], ["O", 0.8, 0.5134, 0.6405], ["O", 0.9889, 0.6915, 0.5273], ["Y", 0.1386, 0.1968, 0.921], ["O", 0.6462, 0.9014, 0.6299], ["Si", 0.6232, 0.3457, 0.8503], ["O", 0.3833, 0.8944, 0.9802], ["O", 0.1902, 0.7584, 0.4911], ["O", 0.6561, 0.4016, 0.8944], ["O", 0.7158, 0.432, 0.7237], ["O", 0.342, 0.9175, 0.8263], ["O", 0.5193, 0.298, 0.9531], ["O", 0.2588, 0.7987, 0.771], ["Y", 0.3016, 0.392, 0.7016], ["O", 0.6867, 0.2362, 0.6488], ["O", 0.6627, 0.5345, 0.9591], ["O", 0.4959, 0.0245, 0.6992], ["O", 0.3686, 0.0662, 0.6299], ["O", 0.4895, 0.8249, 0.747], ["O", 0.4005, 0.2224, 0.6901], ["O", 0.2757, 0.5768, 0.6932], ["Y", 0.1058, 0.0995, 0.6867], ["Y", 0.8802, 0.5661, 0.5818], ["Y", 0.6018, 0.3406, 0.5428], ["O", 0.2068, 0.1033, 0.7862], ["Y", 0.2684, 0.8793, 0.6377], ["O", 0.5271, 0.0488, 0.7836], ["O", 0.0159, 0.4185, 0.6056], ["O", 0.2801, 0.0241, 0.6992], ["Y", 0.8677, 0.2813, 0.5276], ["O", 0.9834, 0.6693, 0.6229], ["O", 0.1753, 0.0413, 0.9573], ["Y", 0.691, 0.8646, 0.9212], ["O", 0.5879, 0.2162, 0.8616], ["O", 0.0558, 0.5084, 0.7011], ["Y", 0.2725, 0.9261, 0.5159], ["O", 0.4325, 0.6011, 0.755], ["O", 0.9504, 0.4096, 0.8675], ["O", 0.5912, 0.0686, 0.4605], ["O", 0.325, 0.7916, 0.9128], ["O", 0.28, 0.3954, 0.7719], ["Si", 0.6571, 0.0726, 0.7674], ["O", 0.6453, 0.1298, 0.9836], ["O", 0.9796, 0.9811, 0.7038], ["O", 0.7435, 0.9917, 0.5492], ["O", 0.8975, 0.8757, 0.8909], ["O", 0.995, 0.3878, 0.765], ["O", 0.3591, 0.3893, 0.4681], ["Y", 0.7941, 0.5355, 0.9086], ["O", 0.9949, 0.6703, 0.8896], ["Si", 0.0274, 0.3817, 0.717], ["O", 0.7427, 0.6321, 0.8568], ["O", 0.5245, 0.4189, 0.8305], ["O", 0.3767, 0.8841, 0.4603], ["O", 0.5704, 0.1544, 0.5683], ["Si", 0.5304, 0.6947, 0.7535], ["O", 0.7268, 0.06, 0.8096], ["Y", 0.815, 0.3189, 0.7578], ["O", 0.4517, 0.8226, 0.6487], ["Si", 0.1269, 0.1303, 0.5077], ["Y", 0.8452, 0.8373, 0.5384], ["Si", 0.3918, 0.0896, 0.6776], ["O", 0.7043, 0.2519, 0.4983], ["O", 0.1836, 0.6128, 0.5544], ["O", 0.6393, 0.8332, 0.8546], ["Si", 0.1128, 0.6572, 0.5126], ["O", 0.928, 0.9151, 0.5923], ["O", 0.5684, 0.4973, 0.5016], ["Y", 0.1445, 0.9938, 0.8324], ["Y", 0.0186, 0.0745, 0.587], ["Si", 0.93, 0.7624, 0.9173], ["O", 0.1942, 0.3132, 0.5698], ["Y", 0.8401, 0.3311, 0.6329], ["Y", 0.3709, 0.9692, 0.7591], ["O", 0.6083, 0.6816, 0.7937], ["O", 0.1145, 0.3951, 0.9262], ["O", 0.9795, 0.9428, 0.8105], ["O", 0.7077, 0.0344, 0.8931], ["Y", 0.3811, 0.5094, 0.807], ["Si", 0.4262, 0.8572, 0.9336], ["O", 0.1466, 0.7674, 0.6734], ["O", 0.2091, 0.3982, 0.6426], ["Si", 0.2998, 0.6809, 0.5705]]}, "definitions": "The barrier for holes is the channel's valence edge less the insulator's, and that for electrons is the insulator's conduction edge less the channel's. By our own rule, the glass's valence edge passes over one filled level for every 20 anions, which in oxides usually puts it 0.2 to 0.7 eV under the highest, and with nitrogen can put it further. Its conduction edge passes over up to as many empty levels that are spread over fewer than ten atoms.", "run_times": ["r²SCAN and HSE06 on the channel's crystal in our DFT code (8 atoms): 91 s on 16 vCPUs (AMD EPYC).", "melt, quench and vibrations of the glass with PET-MAD, 6 runs (106 atoms): 1,943 to 2,225 s each on 4 vCPUs (AMD EPYC).", "r²SCAN relaxation of the glass in our DFT code, 6 runs (106 atoms): 108 to 1,017 s each on 16 vCPUs (AMD EPYC, Intel Xeon).", "levels of the glass in our DFT code, once with HSE06 and twice with dielectric-dependent PBE0, 6 runs (106 atoms): 289 to 596 s each on 16 vCPUs (AMD EPYC, Intel Xeon).", "melt and quench of the insulator on the channel with PET-MAD, 10 runs (243 atoms): 502 to 1,318 s each on 16 vCPUs (AMD EPYC, Intel Xeon).", "r²SCAN relaxation of the stack in our DFT code, 10 runs (243 atoms): 240 to 669 s each on 16 vCPUs (AMD EPYC, Intel Xeon)."]}